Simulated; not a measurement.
{"formula": "Hf2ZrNi4Bi2Sb2", "space_group": "I-42m", "property": "spin–orbit splittings at the band edges", "method": {"name": "r²SCAN with spin–orbit coupling", "program": "dft", "known_error": "In our tests on 11 semiconductors with no atom heavier than tellurium, r²SCAN's split-off energies were typically 5% under the measured ones (in Carrier and Wei, arXiv:cond-mat/0403409), while its gaps are usually too narrow, and its spin splittings have had only one test against measurement (Sakano et al., arXiv:1205.3005)."}, "notes": ["The bands, and so the gap, were made self-consistent with spin–orbit coupling, with no atom moved.", "Coordinates of k are in the reciprocal axes of the conventional cell.", "The remaining notes are on the crystal's structure and ground state.", "Without spin–orbit coupling, the gap in r²SCAN of a compound of Pb, Bi or Po can be far wider than the real one, as it is in PbTe and Bi₂Te₃."], "caution": "Some of these results are doubtful; see the notes after them.", "structure": {"cell": {"a": 6.101, "c": 12.155}, "sites": [["Hf", "4d", 0, 0.5, 0.25], ["Zr", "2a", 0, 0, 0], ["Ni", "8i", 0.2383, 0.2383, 0.1342], ["Bi", "4c", 0, 0.5, 0], ["Sb", "4e", 0, 0, 0.2621]], "relaxed_in": "r²SCAN", "starting_structure": "a calculated one from the Open Quantum Materials Database"}, "values": {"r²SCAN_gap_without_the_coupling_eV": 0.59, "r²SCAN_gap_with_the_coupling_eV": 0.58, "valence_top_at": "near k = (0.52, 0.48, 0)", "conduction_bottom_at": "near k = (0.02, 0, 0.98)", "valence_spin_splitting_meV": 32, "valence_spin_splitting_coefficient_α_eV_Å": 0.53, "conduction_spin_splitting_meV": 10, "conduction_spin_splitting_coefficient_α_eV_Å": 0.25}, "ground_state": {"method": "r²SCAN", "program": "dft", "energy_above_hull_meV_per_atom": 0, "magnetic_order": "none"}, "notes_on_the_results": {"notes": ["In so narrow a gap the coupling may have inverted the bands, which this calculation doesn't check.", "Without the coupling, neither edge is a threefold level that lies clear of the other bands, so no split-off energy is given.", "Spins at the valence edge: the band's two branches lie 32 meV apart. The edge lies 0.030 Å⁻¹ from the zone-boundary point k = (0.5, 0.5, 0), where time reversal makes them meet, and 7.7 meV higher than the band there. Near that point they part by 2αk, with a linear coefficient α of 0.53 eV Å along [1 −1 0], 0.14 along [1 1 0], and next to nothing at right angles to both. The spins keep mostly to one axis, along [1 1 0]. Their component along it makes up 94% of their squared length, with each direction of k weighted by its splitting squared. The points that are equivalent to it, or nearly, have other axes, and over them all the share is 50%. Rashba's pattern makes up 26% of the spins' squared length, with the same weights.", "Spins at the conduction edge: the band's two branches lie 10.0 meV apart. The edge lies 0.024 Å⁻¹ from the zone-boundary point k = (0, 0, 1), where time reversal makes them meet, and 1.2 meV lower than the band there. Near that point they part by 2αk, with a linear coefficient α of 0.25 eV Å across [0 0 1] and next to nothing along it. The spins turn the opposite way to k as k goes round the point, in Dresselhaus's pattern. Their component along any one axis makes up at most 50% of their squared length, with each direction of k weighted by its splitting squared. Rashba's pattern makes up 0% of the spins' squared length, with the same weights."]}, "run_times": {"this_property": ["r²SCAN+SOC single point with band energies (11 atoms, 75 k-points, with a search for the band edges over many further k-points): 83 s on 16 vCPUs (AMD EPYC)."]}}